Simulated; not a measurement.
{"formula": "Ba4Te2SeS", "space_group": "P2/m", "property": "electric field gradients and quadrupole couplings", "method": {"name": "r²SCAN+rVV10", "program": "dft", "known_error": "In our tests on 74 crystals, 83 quadrupole couplings of various elements lay typically 10% from the measured ones, and within 25% four times in five, though small ones can be far off."}, "notes": ["The gradients are for atoms at rest. Vzz is the tensor's principal value of largest size. A coupling is the size of eQVzz/h, for the isotope's tabulated quadrupole moment Q (Stone, IAEA, INDC(NDS)-0833, 2021). A site's number counts its element's sites in the structure's order.", "Spin–orbit coupling is left out, which can move the gradients at and beside Te. In our tests it moved some heavy elements' by next to nothing, and Bi's in Bi₂Se₃ by over half.", "The remaining notes are on the crystal's structure and ground state.", "The gap in r²SCAN+rVV10 is typically 20 to 30% too narrow, by our tests.", "With spin–orbit coupling a gap in r²SCAN+rVV10 is usually too narrow, so it needn't be nearer the real one than the gap without."], "structure": {"cell": {"a": 8.259, "b": 4.767, "c": 8.297, "beta": 109.37}, "sites": [["Ba", "2m", 0.2479, 0, 0.7322], ["Ba", "2n", 0.2603, 0.5, 0.27], ["Te", "1a", 0, 0, 0], ["Te", "1e", 0.5, 0.5, 0], ["Se", "1f", 0, 0.5, 0.5], ["S", "1g", 0.5, 0, 0.5]], "relaxed_in": "r²SCAN+rVV10", "starting_structure": "a calculated one from the Alexandria database"}, "values": {"sites": {"Ba1": {"Vzz_1e21_V_per_m2": 0.54, "asymmetry": 0.02, "isotope": "137Ba", "quadrupole_coupling_size_MHz": 3.07, "highest_NQR_line_MHz": 1.54}, "Ba2": {"Vzz_1e21_V_per_m2": 0.67, "asymmetry": 0.49, "isotope": "137Ba", "quadrupole_coupling_size_MHz": 3.82, "highest_NQR_line_MHz": 1.98}, "Te1": {"Vzz_1e21_V_per_m2": 2.96, "asymmetry": 0.3}, "Te2": {"Vzz_1e21_V_per_m2": 3.3, "asymmetry": 0.24}, "Se": {"Vzz_1e21_V_per_m2": -1.6, "asymmetry": 0.35}, "S": {"Vzz_1e21_V_per_m2": -0.66, "asymmetry": 0.39, "Vzz_axis": "at 54° to its shortest bond (to Ba)", "isotope": "33S", "quadrupole_coupling_size_MHz": 1.1, "highest_NQR_line_MHz": 0.564}}}, "ground_state": {"method": "r²SCAN+rVV10", "program": "dft", "energy_above_hull_meV_per_atom": 24, "magnetic_order": "none"}, "notes_on_the_results": {"notes": ["By Löwdin's projections, S's p orbital along the axis of Vzz holds 1.63 electrons, and the two across it 1.62 each on average. These counts move charge from anions to cations, so they compare only between sites with like neighbours, and to about 0.03 electron. In our tests an imbalance of under 0.2 electron followed the gradient poorly."]}, "run_times": {"this_property": ["r²SCAN+rVV10 single point with electric field gradients (8 atoms, 120 k-points): 13 s on 4 vCPUs (AMD EPYC).", "r²SCAN+rVV10 single point (8 atoms, 120 k-points): 24 s on 4 vCPUs (AMD EPYC).", "Together these used 2.5 vCPU-minutes."]}}